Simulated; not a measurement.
{"formula": "Y2CoNiSn4", "space_group": "Pm", "property": "magnetic moments under pressure", "method": {"name": "r²SCAN, from cells of slightly less and more volume with the shape and atoms relaxed, at 0 K", "program": "dft", "known_error": "In our tests of r²SCAN on three strongly magnetic metals, the net moment's fall with pressure was within 12% of the measured one in two of them, but three times too small in YFe₂, and in 29 crystals whose d ln m/d ln V was 1 or more, another meta-GGA found no magnetic order in half, and typically differed by a factor of two in the rest."}, "notes": ["The values leave out spin–orbit coupling.", "The remaining notes are on the crystal's structure and ground state.", "r²SCAN puts the magnetic metals Cr, Fe and Co too low in energy beside many of their compounds, so one that has been made can seem unstable, most of all where that element is among its competing phases."], "caution": "The crystal's structure or ground state is in some doubt; see the notes after the results.", "values": {"log_moment_slope_with_log_volume": 2.46, "hydrostatic_bulk_modulus_GPa": 80.4}, "structure": {"cell": {"a": 4.401, "b": 4.35, "c": 9.321, "beta": 98.92}, "sites": [["Y", "1a", 0, 0, 0], ["Y", "1b", 0.3548, 0.5, 0.4653], ["Co", "1a", 0.8647, 0, 0.5835], ["Ni", "1b", 0.4816, 0.5, 0.8829], ["Sn", "1a", 0.4192, 0, 0.7344], ["Sn", "1a", 0.8297, 0, 0.3165], ["Sn", "1b", 0.5195, 0.5, 0.1478], ["Sn", "1b", 0.9297, 0.5, 0.735]], "relaxed_in": "r²SCAN", "starting_structure": "a calculated one from the Open Quantum Materials Database"}, "ground_state": {"method": "r²SCAN", "program": "dft", "energy_above_hull_meV_per_atom": 72, "magnetic_order": "antiferromagnetic"}, "notes_on_the_results": {"notes": ["With 2% less and more volume (steps of 0.02 in ln V), and the shape and atoms relaxed, in the same magnetic order, the pressure changes by +1.68 and −1.53 GPa, which is a bulk modulus of 80.4 GPa. Each 1% of volume changes a by 0.47%, b by 0.34% and c by 0.19%, and the angles too.", "The integral of the spin density's size, which is 0.22 μB per atom, changes by −5.18% when squeezed and by +4.66% when stretched, so d ln m/d ln V is 2.46.", "The remaining notes are on the crystal's structure and ground state.", "The crystal's relaxation began in space group Amm2 with 8 atoms in the primitive cell, and didn't keep that symmetry.", "Only some starts reach its moments, and DFT often gives such a metal moments that the real one lacks, so this one's may not be real."]}, "run_times": {"this_property": ["r²SCAN relaxation in a fixed cell, 7 runs (16 atoms, 252 k-points, spin-polarised): from 1.8 min (4 steps) to 5.5 min (5 steps) on 16 vCPUs, summing to 28 min."]}}